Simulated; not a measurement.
{"material": "amorphous Sr₀.₇Ta₀.₃O₁.₄₅ on 4H-SiC", "family": "amorphous insulators on GaN and silicon carbide", "design": {"channel": "4H-SiC", "host": "Sr", "guest": "Ta", "share": 0.3, "nitrogen": 0}, "what": "one periodic stack of amorphous Sr₀.₇Ta₀.₃O₁.₄₅ and 4H-SiC(0001), with two interfaces", "formula": "Sr28Ta12C120H24O70Si120", "method": "Quenched from the melt with the learned potential PET-MAD, and partly relaxed in r²SCAN with the channel's inner planes held. The barriers use this stack's line-up, HSE06 edges for the channel, and dielectric-dependent PBE0 edges for the vibrating glass. The channel is two mirrored halves, whose backs are capped with hydrogen and face each other across a gap.", "check_against_measurements": {"summary": "Barriers for holes were compared with 18 photoemission values from three groups, mostly of simple oxides on GaN. A change of insulator within one group's values was 0.63 eV off, against 1.03 eV for predicting no change, but among the metal oxides alone it was hardly better than predicting no change. Barriers for electrons failed the same check (1.6 eV off, no better than no change), and oxynitrides, the interface's own dipole and the other properties are unchecked.", "properties": {"barrier for holes": {"bar": "missed, with an error in a change of 0.63 eV, where 0.5 was allowed and predicting no change gives 1.03", "least_change_taken_as_resolved": "0.65 eV"}}, "failed": {"barrier for electrons": "an error in a change of 1.63 eV, against a bar of 0.50 and 1.60 for predicting no change"}}, "known_limit": "Against 12 measured cases on GaN and SiC, ten of this method's conduction edges were within about 0.8 eV, as often high as low. MgO's was about 3 eV too low, and that of an oxide of Al and Ti 1.5 eV too high. So a change in the barrier for electrons between insulators was no better than predicting none.", "caveats": ["By our own rule, a cell is partly crystallised if its cations' strongest Bragg peak is over half a perfect crystal's. Glassy ones have 0.15 to 0.4 of it, and some lie between.", "The hybrid's gaps of these glasses can miss those of real films by about 2 eV either way. Silica's is 9.9 eV against a measured 8.9 (Afanas'ev and Stesmans, 2000), and MgO's barriers on GaN are 2.3 eV for holes and 0.1 for electrons, against a measured 1.2 and 2.8 (Supardan and colleagues, 2019)."], "quench_ps": 13.8, "partly_crystallised": false, "strongest_bragg_peak_of_the_cations": 0.31, "barriers_ev": {"electrons": -0.311, "holes": 2.669}, "r2scan_gap_at_one_k_point_ev": 1.414, "largest_force_left_ev_angstrom": 0.126, "structure_from_learned_potential": {"lattice_angstrom": [[9.228, 5.328, 0.0], [-9.228, 5.328, 0.0], [0.0, 0.0, 50.111]], "sites_fractional": [["Si", 0.9986, 0.5012, 0.5488], ["Si", 0.1685, 0.8344, 0.5377], ["Si", 0.9996, 0.004, 0.5479], ["Si", 0.1696, 0.3378, 0.5497], ["Si", 0.3405, 0.6742, 0.548], ["Si", 0.3306, 0.165, 0.547], ["Si", 0.505, 0.5045, 0.5493], ["Si", 0.6661, 0.8397, 0.5483], ["Si", 0.5019, 0.0019, 0.5463], ["Si", 0.6669, 0.3334, 0.5475], ["Si", 0.8417, 0.6699, 0.5489], ["Si", 0.8334, 0.1715, 0.5478], ["C", 0.1689, 0.6667, 0.5345], ["C", 0.3359, 0.0019, 0.5331], ["C", 0.1665, 0.1699, 0.5349], ["C", 0.3367, 0.5046, 0.536], ["C", 0.5016, 0.8364, 0.5337], ["C", 0.4996, 0.3343, 0.5353], ["C", 0.6722, 0.6724, 0.5361], ["C", 0.8334, 0.0037, 0.5351], ["C", 0.6669, 0.1682, 0.534], ["C", 0.8336, 0.5012, 0.5349], ["C", 0.0025, 0.8377, 0.5338], ["C", 0.0023, 0.3364, 0.5354], ["Si", 0.167, 0.6651, 0.4961], ["Si", 0.3347, 0.0013, 0.4954], ["Si", 0.1663, 0.1682, 0.4973], ["Si", 0.3341, 0.5006, 0.4977], ["Si", 0.5008, 0.8335, 0.4966], ["Si", 0.5, 0.3342, 0.4974], ["Si", 0.6673, 0.6673, 0.4978], ["Si", 0.8332, 0.001, 0.4973], ["Si", 0.6673, 0.1671, 0.4967], ["Si", 0.8326, 0.4995, 0.4973], ["Si", 0.999, 0.834, 0.4959], ["Si", 0.0001, 0.3334, 0.4976], ["C", 0.1667, 0.5, 0.4842], ["C", 0.3333, 0.8333, 0.4842], ["C", 0.1667, 1.0, 0.4842], ["C", 0.3333, 0.3333, 0.4842], ["C", 0.5, 0.6667, 0.4842], ["C", 0.5, 0.1667, 0.4842], ["C", 0.6667, 0.5, 0.4842], ["C", 0.8333, 0.8333, 0.4842], ["C", 0.6667, 1.0, 0.4842], ["C", 0.8333, 0.3333, 0.4842], ["C", 0.0, 0.6667, 0.4842], ["C", 0.0, 0.1667, 0.4842], ["Si", 0.1667, 0.5, 0.4464], ["Si", 0.3333, 0.8333, 0.4464], ["Si", 0.1667, 1.0, 0.4464], ["Si", 0.3333, 0.3333, 0.4464], ["Si", 0.5, 0.6667, 0.4464], ["Si", 0.5, 0.1667, 0.4464], ["Si", 0.6667, 0.5, 0.4464], ["Si", 0.8333, 0.8333, 0.4464], ["Si", 0.6667, 1.0, 0.4464], ["Si", 0.8333, 0.3333, 0.4464], ["Si", 0.0, 0.6667, 0.4464], ["Si", 0.0, 0.1667, 0.4464], ["C", 0.1667, 0.6667, 0.4338], ["C", 0.3333, 0.0, 0.4338], ["C", 0.1667, 0.1667, 0.4338], ["C", 0.3333, 0.5, 0.4338], ["C", 0.5, 0.8333, 0.4338], ["C", 0.5, 0.3333, 0.4338], ["C", 0.6667, 0.6667, 0.4338], ["C", 0.8333, 0.0, 0.4338], ["C", 0.6667, 0.1667, 0.4338], ["C", 0.8333, 0.5, 0.4338], ["C", 0.0, 0.8333, 0.4338], ["C", 0.0, 0.3333, 0.4338], ["Si", 0.1667, 0.6667, 0.3961], ["Si", 0.3333, 0.0, 0.3961], ["Si", 0.1667, 0.1667, 0.3961], ["Si", 0.3333, 0.5, 0.3961], ["Si", 0.5, 0.8333, 0.3961], ["Si", 0.5, 0.3333, 0.3961], ["Si", 0.6667, 0.6667, 0.3961], ["Si", 0.8333, 0.0, 0.3961], ["Si", 0.6667, 0.1667, 0.3961], ["Si", 0.8333, 0.5, 0.3961], ["Si", 0.0, 0.8333, 0.3961], ["Si", 0.0, 0.3333, 0.3961], ["C", 1.0, 0.5, 0.3837], ["C", 0.1667, 0.8333, 0.3837], ["C", 0.0, 0.0, 0.3837], ["C", 0.1667, 0.3333, 0.3837], ["C", 0.3333, 0.6667, 0.3837], ["C", 0.3333, 0.1667, 0.3837], ["C", 0.5, 0.5, 0.3837], ["C", 0.6667, 0.8333, 0.3837], ["C", 0.5, 1.0, 0.3837], ["C", 0.6667, 0.3333, 0.3837], ["C", 0.8333, 0.6667, 0.3837], ["C", 0.8333, 0.1667, 0.3837], ["Si", 1.0, 0.5, 0.3459], ["Si", 0.1667, 0.8333, 0.3459], ["Si", 0.0, 0.0, 0.3459], ["Si", 0.1667, 0.3333, 0.3459], ["Si", 0.3333, 0.6667, 0.3459], ["Si", 0.3333, 0.1667, 0.3459], ["Si", 0.5, 0.5, 0.3459], ["Si", 0.6667, 0.8333, 0.3459], ["Si", 0.5, 1.0, 0.3459], ["Si", 0.6667, 0.3333, 0.3459], ["Si", 0.8333, 0.6667, 0.3459], ["Si", 0.8333, 0.1667, 0.3459], ["C", 0.1667, 0.6667, 0.3333], ["C", 0.3333, 0.0, 0.3333], ["C", 0.1667, 0.1667, 0.3333], ["C", 0.3333, 0.5, 0.3333], ["C", 0.5, 0.8333, 0.3333], ["C", 0.5, 0.3333, 0.3333], ["C", 0.6667, 0.6667, 0.3333], ["C", 0.8333, 0.0, 0.3333], ["C", 0.6667, 0.1667, 0.3333], ["C", 0.8333, 0.5, 0.3333], ["C", 0.0, 0.8333, 0.3333], ["C", 0.0, 0.3333, 0.3333], ["H", 0.1667, 0.6667, 0.3119], ["H", 0.3333, 0.0, 0.3119], ["H", 0.1667, 0.1667, 0.3119], ["H", 0.3333, 0.5, 0.3119], ["H", 0.5, 0.8333, 0.3119], ["H", 0.5, 0.3333, 0.3119], ["H", 0.6667, 0.6667, 0.3119], ["H", 0.8333, 0.0, 0.3119], ["H", 0.6667, 0.1667, 0.3119], ["H", 0.8333, 0.5, 0.3119], ["H", 0.0, 0.8333, 0.3119], ["H", 0.0, 0.3333, 0.3119], ["Si", 0.9974, 0.5011, 0.0105], ["Si", 0.1623, 0.8335, 0.9997], ["Si", 0.999, 0.0037, 0.9969], ["Si", 0.1715, 0.3356, 0.0], ["Si", 0.3291, 0.6624, 0.9991], ["Si", 0.3344, 0.1667, 0.0002], ["Si", 0.5014, 0.4989, 0.9983], ["Si", 0.6595, 0.8312, 0.9979], ["Si", 0.495, 0.999, 0.9995], ["Si", 0.6589, 0.3254, 0.9976], ["Si", 0.8347, 0.6692, 0.9987], ["Si", 0.8319, 0.1697, 0.9986], ["C", 0.166, 0.668, 0.0134], ["C", 0.33, 0.9985, 0.0129], ["C", 0.1658, 0.1665, 0.012], ["C", 0.3358, 0.501, 0.0124], ["C", 0.4942, 0.8313, 0.0119], ["C", 0.501, 0.3336, 0.0124], ["C", 0.6666, 0.6672, 0.0114], ["C", 0.8309, 0.0011, 0.0107], ["C", 0.6645, 0.1656, 0.0119], ["C", 0.8268, 0.4963, 0.0118], ["C", 0.9978, 0.8363, 0.012], ["C", 0.001, 0.3341, 0.013], ["Si", 0.1683, 0.6683, 0.0513], ["Si", 0.3328, 0.0, 0.0501], ["Si", 0.1666, 0.1661, 0.0497], ["Si", 0.3349, 0.5004, 0.0499], ["Si", 0.4994, 0.8329, 0.0496], ["Si", 0.5002, 0.3333, 0.0498], ["Si", 0.6667, 0.6674, 0.0493], ["Si", 0.8325, 0.9995, 0.049], ["Si", 0.6656, 0.1659, 0.0497], ["Si", 0.8302, 0.499, 0.0508], ["Si", 0.9994, 0.8351, 0.0496], ["Si", 0.0003, 0.332, 0.0511], ["C", 0.1667, 0.5, 0.0627], ["C", 0.3333, 0.8333, 0.0627], ["C", 0.1667, 1.0, 0.0627], ["C", 0.3333, 0.3333, 0.0627], ["C", 0.5, 0.6667, 0.0627], ["C", 0.5, 0.1667, 0.0627], ["C", 0.6667, 0.5, 0.0627], ["C", 0.8333, 0.8333, 0.0627], ["C", 0.6667, 1.0, 0.0627], ["C", 0.8333, 0.3333, 0.0627], ["C", 0.0, 0.6667, 0.0627], ["C", 0.0, 0.1667, 0.0627], ["Si", 0.1667, 0.5, 0.1005], ["Si", 0.3333, 0.8333, 0.1005], ["Si", 0.1667, 1.0, 0.1005], ["Si", 0.3333, 0.3333, 0.1005], ["Si", 0.5, 0.6667, 0.1005], ["Si", 0.5, 0.1667, 0.1005], ["Si", 0.6667, 0.5, 0.1005], ["Si", 0.8333, 0.8333, 0.1005], ["Si", 0.6667, 1.0, 0.1005], ["Si", 0.8333, 0.3333, 0.1005], ["Si", 0.0, 0.6667, 0.1005], ["Si", 0.0, 0.1667, 0.1005], ["C", 0.1667, 0.6667, 0.1131], ["C", 0.3333, 0.0, 0.1131], ["C", 0.1667, 0.1667, 0.1131], ["C", 0.3333, 0.5, 0.1131], ["C", 0.5, 0.8333, 0.1131], ["C", 0.5, 0.3333, 0.1131], ["C", 0.6667, 0.6667, 0.1131], ["C", 0.8333, 0.0, 0.1131], ["C", 0.6667, 0.1667, 0.1131], ["C", 0.8333, 0.5, 0.1131], ["C", 0.0, 0.8333, 0.1131], ["C", 0.0, 0.3333, 0.1131], ["Si", 0.1667, 0.6667, 0.1507], ["Si", 0.3333, 0.0, 0.1507], ["Si", 0.1667, 0.1667, 0.1507], ["Si", 0.3333, 0.5, 0.1507], ["Si", 0.5, 0.8333, 0.1507], ["Si", 0.5, 0.3333, 0.1507], ["Si", 0.6667, 0.6667, 0.1507], ["Si", 0.8333, 0.0, 0.1507], ["Si", 0.6667, 0.1667, 0.1507], ["Si", 0.8333, 0.5, 0.1507], ["Si", 0.0, 0.8333, 0.1507], ["Si", 0.0, 0.3333, 0.1507], ["C", 1.0, 0.5, 0.1632], ["C", 0.1667, 0.8333, 0.1632], ["C", 0.0, 0.0, 0.1632], ["C", 0.1667, 0.3333, 0.1632], ["C", 0.3333, 0.6667, 0.1632], ["C", 0.3333, 0.1667, 0.1632], ["C", 0.5, 0.5, 0.1632], ["C", 0.6667, 0.8333, 0.1632], ["C", 0.5, 1.0, 0.1632], ["C", 0.6667, 0.3333, 0.1632], ["C", 0.8333, 0.6667, 0.1632], ["C", 0.8333, 0.1667, 0.1632], ["Si", 1.0, 0.5, 0.201], ["Si", 0.1667, 0.8333, 0.201], ["Si", 0.0, 0.0, 0.201], ["Si", 0.1667, 0.3333, 0.201], ["Si", 0.3333, 0.6667, 0.201], ["Si", 0.3333, 0.1667, 0.201], ["Si", 0.5, 0.5, 0.201], ["Si", 0.6667, 0.8333, 0.201], ["Si", 0.5, 1.0, 0.201], ["Si", 0.6667, 0.3333, 0.201], ["Si", 0.8333, 0.6667, 0.201], ["Si", 0.8333, 0.1667, 0.201], ["C", 0.1667, 0.6667, 0.2136], ["C", 0.3333, 0.0, 0.2136], ["C", 0.1667, 0.1667, 0.2136], ["C", 0.3333, 0.5, 0.2136], ["C", 0.5, 0.8333, 0.2136], ["C", 0.5, 0.3333, 0.2136], ["C", 0.6667, 0.6667, 0.2136], ["C", 0.8333, 0.0, 0.2136], ["C", 0.6667, 0.1667, 0.2136], ["C", 0.8333, 0.5, 0.2136], ["C", 0.0, 0.8333, 0.2136], ["C", 0.0, 0.3333, 0.2136], ["H", 0.1667, 0.6667, 0.2349], ["H", 0.3333, 0.0, 0.2349], ["H", 0.1667, 0.1667, 0.2349], ["H", 0.3333, 0.5, 0.2349], ["H", 0.5, 0.8333, 0.2349], ["H", 0.5, 0.3333, 0.2349], ["H", 0.6667, 0.6667, 0.2349], ["H", 0.8333, 0.0, 0.2349], ["H", 0.6667, 0.1667, 0.2349], ["H", 0.8333, 0.5, 0.2349], ["H", 0.0, 0.8333, 0.2349], ["H", 0.0, 0.3333, 0.2349], ["O", 0.0497, 0.6215, 0.9163], ["O", 0.9561, 0.8032, 0.8127], ["Sr", 0.42, 0.3046, 0.6107], ["O", 0.0526, 0.537, 0.858], ["Ta", 0.313, 0.7496, 0.7501], ["O", 0.2854, 0.0271, 0.9243], ["O", 0.4885, 0.0096, 0.9671], ["O", 0.2364, 0.4218, 0.6521], ["O", 0.8175, 0.919, 0.7766], ["O", 0.3236, 0.8675, 0.722], ["Ta", 0.9093, 0.8068, 0.6898], ["Sr", 0.5689, 0.6889, 0.675], ["O", 0.3389, 0.8515, 0.7818], ["O", 0.6301, 0.7902, 0.8434], ["Sr", 0.4219, 0.2307, 0.866], ["O", 0.8315, 0.733, 0.6557], ["O", 0.0402, 0.8392, 0.7554], ["Ta", 0.5475, 0.317, 0.7047], ["O", 0.5151, 0.5072, 0.5815], ["Sr", 0.326, 0.4532, 0.7429], ["O", 0.0044, 0.0134, 0.9642], ["O", 0.1845, 0.1002, 0.6321], ["Sr", 0.2637, 0.0483, 0.7406], ["O", 0.1369, 0.4095, 0.9087], ["O", 0.6341, 0.0463, 0.6235], ["O", 0.3182, 0.1329, 0.5783], ["Sr", 0.0052, 0.8328, 0.935], ["O", 0.7871, 0.8667, 0.7041], ["O", 0.349, 0.6034, 0.7004], ["Sr", 0.5746, 0.3635, 0.7906], ["O", 0.3274, 0.1449, 0.787], ["Sr", 0.2818, 0.8786, 0.6747], ["Sr", 0.2344, 0.9357, 0.8163], ["O", 0.4663, 0.7165, 0.7545], ["Sr", 0.1685, 0.5338, 0.6122], ["O", 0.4907, 0.3006, 0.9162], ["O", 0.8461, 0.6569, 0.9671], ["Ta", 0.7178, 0.7705, 0.8818], ["Sr", 0.3165, 0.824, 0.9362], ["O", 0.6396, 0.3184, 0.6318], ["Sr", 0.6901, 0.5132, 0.9338], ["O", 0.3508, 0.6988, 0.5805], ["Sr", 0.8522, 0.5679, 0.8394], ["O", 0.562, 0.0651, 0.917], ["O", 0.0092, 0.515, 0.5803], ["Sr", 0.0032, 0.1582, 0.6111], ["O", 0.8218, 0.2166, 0.7607], ["O", 0.4917, 0.9962, 0.5785], ["O", 0.3196, 0.833, 0.6253], ["Sr", 0.0301, 0.4403, 0.9516], ["O", 0.8382, 0.4108, 0.8013], ["O", 0.1741, 0.1399, 0.8301], ["O", 0.5278, 0.4434, 0.682], ["Ta", 0.8651, 0.2538, 0.7965], ["Sr", 0.7071, 0.6993, 0.6072], ["Sr", 0.5384, 0.9513, 0.8707], ["O", 0.142, 0.1954, 0.7591], ["O", 0.7512, 0.7677, 0.9194], ["Sr", 0.9053, 0.0001, 0.8364], ["O", 0.168, 0.3427, 0.9681], ["O", 0.8244, 0.1784, 0.5804], ["O", 0.1015, 0.9575, 0.6929], ["Ta", 0.4885, 0.8613, 0.607], ["O", 0.1739, 0.3409, 0.5822], ["O", 0.7748, 0.9724, 0.8843], ["Sr", 0.4488, 0.5435, 0.8415], ["O", 0.7331, 0.3449, 0.7047], ["Ta", 0.1809, 0.481, 0.6823], ["O", 0.5038, 0.4939, 0.966], ["Sr", 0.4707, 0.6324, 0.9348], ["O", 0.8488, 0.2002, 0.9669], ["O", 0.9024, 0.3316, 0.6288], ["O", 0.4816, 0.3292, 0.7385], ["Ta", 0.7282, 0.2404, 0.6098], ["Sr", 0.8344, 0.4797, 0.6614], ["Ta", 0.1405, 0.5663, 0.8907], ["O", 0.0987, 0.5908, 0.6708], ["O", 0.6475, 0.3137, 0.9645], ["Sr", 0.7612, 0.012, 0.935], ["O", 0.5379, 0.5926, 0.887], ["Sr", 0.2283, 0.1996, 0.6729], ["O", 0.0426, 0.2669, 0.8051], ["Ta", 0.4769, 0.151, 0.9385], ["O", 0.5275, 0.7451, 0.6308], ["O", 0.6665, 0.3205, 0.58], ["Ta", 0.8867, 0.7877, 0.7778], ["Ta", 0.2127, 0.2315, 0.7954], ["O", 0.9923, 0.9918, 0.5799], ["O", 0.1503, 0.5654, 0.7483], ["O", 0.584, 0.4265, 0.8372], ["Sr", 0.9137, 0.0922, 0.7343], ["O", 0.3623, 0.4226, 0.795], ["O", 0.7385, 0.0976, 0.8173], ["Sr", 0.212, 0.2182, 0.9361], ["O", 0.8749, 0.7628, 0.8688], ["O", 0.6481, 0.8487, 0.5808], ["Sr", 0.1485, 0.9149, 0.6014], ["O", 0.4056, 0.1358, 0.6931], ["O", 0.8758, 0.6902, 0.5802], ["Sr", 0.5824, 0.8682, 0.795], ["O", 0.3045, 0.6476, 0.9669], ["O", 0.3495, 0.1718, 0.968], ["O", 0.4108, 0.0331, 0.8482], ["O", 0.1551, 0.8154, 0.9681], ["O", 0.6371, 0.8251, 0.9661], ["O", 0.0919, 0.3109, 0.703], ["Sr", 0.8964, 0.5007, 0.7426], ["O", 0.3335, 0.7154, 0.8919], ["O", 0.8902, 0.6453, 0.7057], ["O", 0.7552, 0.5955, 0.7705]]}, "structure_after_r2scan": {"lattice_angstrom": [[9.228, 5.328, 0.0], [-9.228, 5.328, 0.0], [0.0, 0.0, 50.111]], "sites_fractional": [["Si", 0.9986, 0.5001, 0.5482], ["Si", 0.1676, 0.8321, 0.5377], ["Si", 0.9986, 0.0016, 0.5475], ["Si", 0.1675, 0.334, 0.5495], ["Si", 0.3382, 0.6716, 0.5473], ["Si", 0.3297, 0.1626, 0.547], ["Si", 0.5027, 0.5004, 0.5489], ["Si", 0.6646, 0.8353, 0.5483], ["Si", 0.5029, 0.0011, 0.5471], ["Si", 0.6666, 0.3323, 0.5468], ["Si", 0.8417, 0.668, 0.5483], ["Si", 0.8311, 0.168, 0.5472], ["C", 0.1682, 0.6651, 0.534], ["C", 0.3361, 0.9996, 0.5337], ["C", 0.166, 0.1678, 0.5349], ["C", 0.3348, 0.5019, 0.536], ["C", 0.5012, 0.8353, 0.5341], ["C", 0.4985, 0.3319, 0.5351], ["C", 0.6707, 0.6692, 0.5362], ["C", 0.8318, 0.0004, 0.5351], ["C", 0.6655, 0.1665, 0.5339], ["C", 0.8333, 0.4997, 0.5346], ["C", 0.002, 0.836, 0.5336], ["C", 0.0009, 0.3338, 0.5354], ["Si", 0.1668, 0.6652, 0.4958], ["Si", 0.3348, 0.0007, 0.4956], ["Si", 0.1663, 0.1678, 0.4972], ["Si", 0.3338, 0.5001, 0.4977], ["Si", 0.5009, 0.8337, 0.4968], ["Si", 0.4996, 0.3336, 0.4973], ["Si", 0.6671, 0.6667, 0.4978], ["Si", 0.8329, 0.0003, 0.4972], ["Si", 0.6667, 0.1664, 0.4967], ["Si", 0.8325, 0.4992, 0.4971], ["Si", 0.9993, 0.8339, 0.4957], ["Si", 0.9999, 0.3329, 0.4975], ["C", 0.1667, 0.5, 0.4842], ["C", 0.3333, 0.8333, 0.4842], ["C", 0.1667, 1.0, 0.4842], ["C", 0.3333, 0.3333, 0.4842], ["C", 0.5, 0.6667, 0.4842], ["C", 0.5, 0.1667, 0.4842], ["C", 0.6667, 0.5, 0.4842], ["C", 0.8333, 0.8333, 0.4842], ["C", 0.6667, 1.0, 0.4842], ["C", 0.8333, 0.3333, 0.4842], ["C", 0.0, 0.6667, 0.4842], ["C", 0.0, 0.1667, 0.4842], ["Si", 0.1667, 0.5, 0.4464], ["Si", 0.3333, 0.8333, 0.4464], ["Si", 0.1667, 1.0, 0.4464], ["Si", 0.3333, 0.3333, 0.4464], ["Si", 0.5, 0.6667, 0.4464], ["Si", 0.5, 0.1667, 0.4464], ["Si", 0.6667, 0.5, 0.4464], ["Si", 0.8333, 0.8333, 0.4464], ["Si", 0.6667, 1.0, 0.4464], ["Si", 0.8333, 0.3333, 0.4464], ["Si", 0.0, 0.6667, 0.4464], ["Si", 0.0, 0.1667, 0.4464], ["C", 0.1667, 0.6667, 0.4338], ["C", 0.3333, 0.0, 0.4338], ["C", 0.1667, 0.1667, 0.4338], ["C", 0.3333, 0.5, 0.4338], ["C", 0.5, 0.8333, 0.4338], ["C", 0.5, 0.3333, 0.4338], ["C", 0.6667, 0.6667, 0.4338], ["C", 0.8333, 0.0, 0.4338], ["C", 0.6667, 0.1667, 0.4338], ["C", 0.8333, 0.5, 0.4338], ["C", 0.0, 0.8333, 0.4338], ["C", 0.0, 0.3333, 0.4338], ["Si", 0.1667, 0.6667, 0.3961], ["Si", 0.3333, 0.0, 0.3961], ["Si", 0.1667, 0.1667, 0.3961], ["Si", 0.3333, 0.5, 0.3961], ["Si", 0.5, 0.8333, 0.3961], ["Si", 0.5, 0.3333, 0.3961], ["Si", 0.6667, 0.6667, 0.3961], ["Si", 0.8333, 0.0, 0.3961], ["Si", 0.6667, 0.1667, 0.3961], ["Si", 0.8333, 0.5, 0.3961], ["Si", 0.0, 0.8333, 0.3961], ["Si", 0.0, 0.3333, 0.3961], ["C", 1.0, 0.5, 0.3837], ["C", 0.1667, 0.8333, 0.3837], ["C", 0.0, 0.0, 0.3837], ["C", 0.1667, 0.3333, 0.3837], ["C", 0.3333, 0.6667, 0.3837], ["C", 0.3333, 0.1667, 0.3837], ["C", 0.5, 0.5, 0.3837], ["C", 0.6667, 0.8333, 0.3837], ["C", 0.5, 1.0, 0.3837], ["C", 0.6667, 0.3333, 0.3837], ["C", 0.8333, 0.6667, 0.3837], ["C", 0.8333, 0.1667, 0.3837], ["Si", 1.0, 0.5, 0.3459], ["Si", 0.1667, 0.8333, 0.3459], ["Si", 0.0, 0.0, 0.3459], ["Si", 0.1667, 0.3333, 0.3459], ["Si", 0.3333, 0.6667, 0.3459], ["Si", 0.3333, 0.1667, 0.3459], ["Si", 0.5, 0.5, 0.3459], ["Si", 0.6667, 0.8333, 0.3459], ["Si", 0.5, 1.0, 0.3459], ["Si", 0.6667, 0.3333, 0.3459], ["Si", 0.8333, 0.6667, 0.3459], ["Si", 0.8333, 0.1667, 0.3459], ["C", 0.1667, 0.6667, 0.3333], ["C", 0.3333, 0.0, 0.3333], ["C", 0.1667, 0.1667, 0.3333], ["C", 0.3333, 0.5, 0.3333], ["C", 0.5, 0.8333, 0.3333], ["C", 0.5, 0.3333, 0.3333], ["C", 0.6667, 0.6667, 0.3333], ["C", 0.8333, 0.0, 0.3333], ["C", 0.6667, 0.1667, 0.3333], ["C", 0.8333, 0.5, 0.3333], ["C", 0.0, 0.8333, 0.3333], ["C", 0.0, 0.3333, 0.3333], ["H", 0.1667, 0.6667, 0.3119], ["H", 0.3333, 0.0, 0.3119], ["H", 0.1667, 0.1667, 0.3119], ["H", 0.3333, 0.5, 0.3119], ["H", 0.5, 0.8333, 0.3119], ["H", 0.5, 0.3333, 0.3119], ["H", 0.6667, 0.6667, 0.3119], ["H", 0.8333, 0.0, 0.3119], ["H", 0.6667, 0.1667, 0.3119], ["H", 0.8333, 0.5, 0.3119], ["H", 0.0, 0.8333, 0.3119], ["H", 0.0, 0.3333, 0.3119], ["Si", 0.9977, 0.5005, 0.0103], ["Si", 0.163, 0.8326, 0.9999], ["Si", 0.9991, 0.0025, 0.9971], ["Si", 0.1714, 0.3348, 0.0002], ["Si", 0.3293, 0.6615, 0.9993], ["Si", 0.3353, 0.1651, 0.0002], ["Si", 0.5006, 0.4972, 0.9986], ["Si", 0.6609, 0.831, 0.9984], ["Si", 0.4953, 0.9971, 0.9999], ["Si", 0.6593, 0.3239, 0.9981], ["Si", 0.8353, 0.6676, 0.999], ["Si", 0.8312, 0.1679, 0.9988], ["C", 0.1661, 0.667, 0.0134], ["C", 0.3307, 0.9975, 0.0129], ["C", 0.1666, 0.1655, 0.0117], ["C", 0.3357, 0.5, 0.0125], ["C", 0.495, 0.8303, 0.012], ["C", 0.5006, 0.3323, 0.0124], ["C", 0.6669, 0.6661, 0.0114], ["C", 0.8317, 0.0003, 0.0108], ["C", 0.6643, 0.1638, 0.0121], ["C", 0.827, 0.4949, 0.012], ["C", 0.9983, 0.8353, 0.0119], ["C", 0.0005, 0.3331, 0.0128], ["Si", 0.1681, 0.668, 0.0513], ["Si", 0.3326, 0.9998, 0.0501], ["Si", 0.1669, 0.166, 0.0496], ["Si", 0.335, 0.5003, 0.0499], ["Si", 0.4993, 0.8325, 0.0497], ["Si", 0.5001, 0.3329, 0.0498], ["Si", 0.6668, 0.6672, 0.0493], ["Si", 0.8325, 0.9993, 0.0491], ["Si", 0.6654, 0.1654, 0.0498], ["Si", 0.8303, 0.4986, 0.0509], ["Si", 0.9994, 0.835, 0.0496], ["Si", 0.0001, 0.3321, 0.0512], ["C", 0.1667, 0.5, 0.0627], ["C", 0.3333, 0.8333, 0.0627], ["C", 0.1667, 1.0, 0.0627], ["C", 0.3333, 0.3333, 0.0627], ["C", 0.5, 0.6667, 0.0627], ["C", 0.5, 0.1667, 0.0627], ["C", 0.6667, 0.5, 0.0627], ["C", 0.8333, 0.8333, 0.0627], ["C", 0.6667, 1.0, 0.0627], ["C", 0.8333, 0.3333, 0.0627], ["C", 0.0, 0.6667, 0.0627], ["C", 0.0, 0.1667, 0.0627], ["Si", 0.1667, 0.5, 0.1005], ["Si", 0.3333, 0.8333, 0.1005], ["Si", 0.1667, 1.0, 0.1005], ["Si", 0.3333, 0.3333, 0.1005], ["Si", 0.5, 0.6667, 0.1005], ["Si", 0.5, 0.1667, 0.1005], ["Si", 0.6667, 0.5, 0.1005], ["Si", 0.8333, 0.8333, 0.1005], ["Si", 0.6667, 1.0, 0.1005], ["Si", 0.8333, 0.3333, 0.1005], ["Si", 0.0, 0.6667, 0.1005], ["Si", 0.0, 0.1667, 0.1005], ["C", 0.1667, 0.6667, 0.1131], ["C", 0.3333, 0.0, 0.1131], ["C", 0.1667, 0.1667, 0.1131], ["C", 0.3333, 0.5, 0.1131], ["C", 0.5, 0.8333, 0.1131], ["C", 0.5, 0.3333, 0.1131], ["C", 0.6667, 0.6667, 0.1131], ["C", 0.8333, 0.0, 0.1131], ["C", 0.6667, 0.1667, 0.1131], ["C", 0.8333, 0.5, 0.1131], ["C", 0.0, 0.8333, 0.1131], ["C", 0.0, 0.3333, 0.1131], ["Si", 0.1667, 0.6667, 0.1507], ["Si", 0.3333, 0.0, 0.1507], ["Si", 0.1667, 0.1667, 0.1507], ["Si", 0.3333, 0.5, 0.1507], ["Si", 0.5, 0.8333, 0.1507], ["Si", 0.5, 0.3333, 0.1507], ["Si", 0.6667, 0.6667, 0.1507], ["Si", 0.8333, 0.0, 0.1507], ["Si", 0.6667, 0.1667, 0.1507], ["Si", 0.8333, 0.5, 0.1507], ["Si", 0.0, 0.8333, 0.1507], ["Si", 0.0, 0.3333, 0.1507], ["C", 1.0, 0.5, 0.1632], ["C", 0.1667, 0.8333, 0.1632], ["C", 0.0, 0.0, 0.1632], ["C", 0.1667, 0.3333, 0.1632], ["C", 0.3333, 0.6667, 0.1632], ["C", 0.3333, 0.1667, 0.1632], ["C", 0.5, 0.5, 0.1632], ["C", 0.6667, 0.8333, 0.1632], ["C", 0.5, 1.0, 0.1632], ["C", 0.6667, 0.3333, 0.1632], ["C", 0.8333, 0.6667, 0.1632], ["C", 0.8333, 0.1667, 0.1632], ["Si", 1.0, 0.5, 0.201], ["Si", 0.1667, 0.8333, 0.201], ["Si", 0.0, 0.0, 0.201], ["Si", 0.1667, 0.3333, 0.201], ["Si", 0.3333, 0.6667, 0.201], ["Si", 0.3333, 0.1667, 0.201], ["Si", 0.5, 0.5, 0.201], ["Si", 0.6667, 0.8333, 0.201], ["Si", 0.5, 1.0, 0.201], ["Si", 0.6667, 0.3333, 0.201], ["Si", 0.8333, 0.6667, 0.201], ["Si", 0.8333, 0.1667, 0.201], ["C", 0.1667, 0.6667, 0.2136], ["C", 0.3333, 0.0, 0.2136], ["C", 0.1667, 0.1667, 0.2136], ["C", 0.3333, 0.5, 0.2136], ["C", 0.5, 0.8333, 0.2136], ["C", 0.5, 0.3333, 0.2136], ["C", 0.6667, 0.6667, 0.2136], ["C", 0.8333, 0.0, 0.2136], ["C", 0.6667, 0.1667, 0.2136], ["C", 0.8333, 0.5, 0.2136], ["C", 0.0, 0.8333, 0.2136], ["C", 0.0, 0.3333, 0.2136], ["H", 0.1667, 0.6667, 0.2349], ["H", 0.3333, 0.0, 0.2349], ["H", 0.1667, 0.1667, 0.2349], ["H", 0.3333, 0.5, 0.2349], ["H", 0.5, 0.8333, 0.2349], ["H", 0.5, 0.3333, 0.2349], ["H", 0.6667, 0.6667, 0.2349], ["H", 0.8333, 0.0, 0.2349], ["H", 0.6667, 0.1667, 0.2349], ["H", 0.8333, 0.5, 0.2349], ["H", 0.0, 0.8333, 0.2349], ["H", 0.0, 0.3333, 0.2349], ["O", 0.0573, 0.6162, 0.9163], ["O", 0.948, 0.768, 0.8149], ["Sr", 0.3838, 0.2989, 0.6105], ["O", 0.0655, 0.5323, 0.8583], ["Ta", 0.3048, 0.7109, 0.7534], ["O", 0.2905, 0.0296, 0.9229], ["O", 0.4887, 0.0045, 0.9673], ["O", 0.2005, 0.3845, 0.6514], ["O", 0.8205, 0.8585, 0.7719], ["O", 0.329, 0.8441, 0.7271], ["Ta", 0.8935, 0.7707, 0.6915], ["Sr", 0.5583, 0.6659, 0.6752], ["O", 0.3463, 0.7905, 0.7877], ["O", 0.6267, 0.7431, 0.8451], ["Sr", 0.4105, 0.179, 0.8707], ["O", 0.8051, 0.6773, 0.659], ["O", 0.072, 0.784, 0.7627], ["Ta", 0.5276, 0.288, 0.7073], ["O", 0.5091, 0.4987, 0.5812], ["Sr", 0.3095, 0.4084, 0.7425], ["O", 0.004, 0.012, 0.9642], ["O", 0.1571, 0.0814, 0.632], ["Sr", 0.2565, 0.0144, 0.7425], ["O", 0.1288, 0.3901, 0.9085], ["O", 0.6319, 0.0182, 0.6242], ["O", 0.3171, 0.1298, 0.5785], ["Sr", 0.0074, 0.8308, 0.936], ["O", 0.794, 0.8651, 0.7008], ["O", 0.3309, 0.6056, 0.6945], ["Sr", 0.568, 0.3144, 0.7954], ["O", 0.3189, 0.1018, 0.789], ["Sr", 0.2821, 0.8346, 0.6786], ["Sr", 0.2314, 0.8873, 0.8175], ["O", 0.4535, 0.6689, 0.7523], ["Sr", 0.162, 0.5213, 0.611], ["O", 0.5108, 0.2936, 0.9156], ["O", 0.8483, 0.6539, 0.9673], ["Ta", 0.72, 0.7481, 0.883], ["Sr", 0.3142, 0.8205, 0.9358], ["O", 0.5946, 0.2713, 0.6305], ["Sr", 0.6869, 0.5098, 0.9349], ["O", 0.3461, 0.6952, 0.5801], ["Sr", 0.8423, 0.5311, 0.8428], ["O", 0.5592, 0.0504, 0.9169], ["O", 0.0141, 0.5188, 0.5796], ["Sr", 0.9821, 0.145, 0.6106], ["O", 0.8247, 0.1989, 0.7617], ["O", 0.5036, 0.0014, 0.5803], ["O", 0.3161, 0.813, 0.6267], ["Sr", 0.0277, 0.4366, 0.9525], ["O", 0.8126, 0.3399, 0.8109], ["O", 0.1757, 0.107, 0.8328], ["O", 0.4785, 0.4108, 0.6894], ["Ta", 0.8527, 0.2028, 0.7984], ["Sr", 0.7027, 0.6814, 0.6065], ["Sr", 0.5415, 0.9214, 0.8706], ["O", 0.136, 0.1567, 0.7612], ["O", 0.7562, 0.7675, 0.9206], ["Sr", 0.9087, 0.9657, 0.8378], ["O", 0.1669, 0.3418, 0.9682], ["O", 0.8152, 0.1667, 0.5797], ["O", 0.093, 0.9043, 0.6928], ["Ta", 0.4845, 0.841, 0.6075], ["O", 0.1698, 0.3327, 0.5823], ["O", 0.7828, 0.9531, 0.882], ["Sr", 0.4393, 0.4973, 0.8473], ["O", 0.7149, 0.3223, 0.7032], ["Ta", 0.1604, 0.4502, 0.6824], ["O", 0.5004, 0.4892, 0.9661], ["Sr", 0.4777, 0.6393, 0.9366], ["O", 0.8471, 0.1964, 0.9669], ["O", 0.8681, 0.3098, 0.6261], ["O", 0.4755, 0.2875, 0.7426], ["Ta", 0.6933, 0.2072, 0.6073], ["Sr", 0.8003, 0.4326, 0.6586], ["Ta", 0.1457, 0.5544, 0.8915], ["O", 0.0524, 0.5396, 0.6753], ["O", 0.6485, 0.31, 0.9649], ["Sr", 0.7746, 0.0092, 0.9354], ["O", 0.544, 0.5719, 0.8911], ["Sr", 0.205, 0.1575, 0.6738], ["O", 0.0302, 0.2156, 0.8075], ["Ta", 0.4829, 0.1451, 0.9393], ["O", 0.5162, 0.716, 0.6305], ["O", 0.6674, 0.3198, 0.5794], ["Ta", 0.8983, 0.7377, 0.7789], ["Ta", 0.2098, 0.1935, 0.7979], ["O", 0.9916, 0.989, 0.5795], ["O", 0.1449, 0.5259, 0.7489], ["O", 0.5732, 0.3837, 0.8412], ["Sr", 0.9069, 0.0613, 0.736], ["O", 0.3577, 0.3845, 0.7979], ["O", 0.7262, 0.0271, 0.8139], ["Sr", 0.2189, 0.2219, 0.9371], ["O", 0.8745, 0.7314, 0.8717], ["O", 0.6433, 0.8358, 0.5811], ["Sr", 0.1435, 0.9083, 0.6007], ["O", 0.3895, 0.1057, 0.6956], ["O", 0.8766, 0.6882, 0.5797], ["Sr", 0.5808, 0.7896, 0.7951], ["O", 0.3054, 0.6476, 0.9671], ["O", 0.3519, 0.167, 0.9677], ["O", 0.4069, 0.9947, 0.8488], ["O", 0.1586, 0.8168, 0.9682], ["O", 0.6427, 0.8269, 0.9664], ["O", 0.0996, 0.2895, 0.7059], ["Sr", 0.8916, 0.4571, 0.7405], ["O", 0.3416, 0.6978, 0.8939], ["O", 0.8506, 0.6294, 0.7159], ["O", 0.771, 0.5412, 0.7755]]}, "definitions": "The barrier for holes is the channel's valence edge less the insulator's, and that for electrons is the insulator's conduction edge less the channel's. By our own rule, the glass's valence edge passes over one filled level for every 20 anions, which in oxides usually puts it 0.2 to 0.7 eV under the highest, and with nitrogen can put it further. Its conduction edge passes over up to as many empty levels that are spread over fewer than ten atoms.", "run_times": ["r²SCAN and HSE06 on the channel's crystal (8 atoms): 8 s on 16 vCPUs (Intel Xeon).", "melt, quench and vibrations of the glass with PET-MAD, 6 runs (98 atoms): 1,728 to 2,597 s each on 4 vCPUs (AMD EPYC).", "r²SCAN relaxation of the glass in the DFT code, 6 runs (98 atoms): 330 to 1,029 s each on 16 vCPUs (AMD EPYC, Intel Xeon).", "levels of the glass in the DFT code, once with HSE06 and twice with dielectric-dependent PBE0, 6 runs (98 atoms): 235 to 674 s each on 16 vCPUs (AMD EPYC, Intel Xeon).", "melt and quench of the insulator on the channel with PET-MAD, 10 runs (278 atoms): 995 to 1,863 s each on 16 vCPUs (AMD EPYC).", "r²SCAN relaxation of the stack in the DFT code, 10 runs (374 atoms): 281 to 1,014 s each on 16 vCPUs (AMD EPYC, Intel Xeon)."]}